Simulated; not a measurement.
{"formula": "Y2MgInC", "space_group": "P4/mmm", "property": "optical response and colour of a metal", "method": {"name": "r²SCAN", "program": "dft", "known_error": "In our tests on 21 metals, its reflectance near 633 nm missed the measured one by 4 percentage points in the median, but by 19 to 28 in copper, TiN and AuAl₂, and in an earlier test by 38 in VN."}, "notes": ["The spectrum is that of independent particles, without local fields or spin–orbit coupling. The free electrons' damping isn't calculated, but taken as 0.1 eV. The transitions between bands are smeared by 0.1 eV, and their lifetimes, which would smooth peaks and dips, are left out.", "A reflectance is a flat surface's at normal incidence, and the colour is that of its mirror reflection in daylight. They and ε are means over polarisations. The film is free-standing and has that mean ε, and the sunlight is AM1.5G. The sphere is far smaller than the wavelength, and a value for a range is a mean over photon energy. The dip is the lowest clear local minimum from 390 to 750 nm, and its place is only rough.", "The lowest plasmon is taken as the first energy at which ε₁ rises through zero with an ε₂ under 2, or under 5 if that zero is sharp. The strongest peak of energy loss can lie far higher. Over 8 eV ε₁ often grazes zero, so the plasmon can be many eV wide, and another zero could have counted. Its energy hasn't been tested against measurement."], "values": {"unscreened_plasma_energy_of_free_electrons_eV": 3.89, "least_unscreened_plasma_energy_over_polarisations_eV": 3.5, "polarisation_of_plasmon_and_onset": "along c", "lowest_plasmon_eV": 11.17, "interband_onset_eV": null, "reflectance_percent": {"450 nm": 43, "550 nm": 41, "633 nm": 42, "650 nm": 42}, "permittivity_at_633_nm": {"ε1": 3.5, "ε2": 13}, "dip_in_reflectance": {"wavelength_nm": 560, "reflectance_percent": 40}, "interband_ε2": {"0.5 eV": 13, "0.75 eV": 18, "1 eV": 16, "1.25 eV": 16, "1.5 eV": 13, "2 eV": 12, "3 eV": 13, "5 eV": 6.1}, "colour_CIELAB": {"L*": 70, "a*": 1, "b*": -2, "C*": 2}, "sunlight_absorbed_by_an_opaque_piece_percent": 52, "daylight_through_a_10_nm_film_percent": 35, "width_of_hyperbolic_range_eV": 0.0, "absorption_of_a_small_sphere_in_water_um2_per_um3": {"400 to 700 nm": 16, "700 to 1350 nm": 9.2}, "mean_interband_ε2_from_800_to_2500_nm": 16}, "structure": {"cell": {"a": 4.952, "c": 4.425}, "sites": [["Y", "2e", 0, 0.5, 0.5], ["Mg", "1a", 0, 0, 0], ["In", "1c", 0.5, 0.5, 0], ["C", "1b", 0, 0, 0.5]], "relaxed_in": "r²SCAN", "starting_structure": "a calculated one from the Alexandria database"}, "ground_state": {"method": "r²SCAN", "program": "dft", "energy_above_hull_meV_per_atom": 71, "magnetic_order": "none"}, "notes_on_the_results": {"notes": ["The free electrons' plasma energy is 3.89 eV (3.5 across c and 4.6 along c). The plasmon is given for light polarised along c, where the crystal conducts best. That polarisation's ε₁ first rises through zero at 1.20 eV, but with an ε₂ of 9.9 that is too damped to count as a plasmon. The lowest zero that is sharp, or has little loss, is the plasmon at 11.17 eV.", "Up to 8 eV, the mean ε₂ of the transitions between bands has a local peak of 21 at 0.8 eV. For light polarised along c, the ε₂ of the transitions between bands is already over 1 at 0.3 eV, the lowest energy that is looked at, so no onset is given. A clear window, in which it stays under 1 just above the plasmon, is looked for only where the plasmon lies under 5 eV.", "At 633 nm, depending on the polarisation, it reflects 43% across c and 38% along c, a contrast of 5 points.", "The absorption of a small sphere of it in water has no strong, clear peak between 0.5 and 5 eV, but rises to 80 μm² per μm³ by 5 eV. The sphere's plasmon needs ε₁ near −3.5 and a small ε₂.", "From 3.86 eV to 4.76 eV, ε₁ is negative for one polarisation and positive for another, and that is the widest of several such stretches. But to count as hyperbolic it has to be larger in size than ε₂ in both, and no such range is 0.05 eV wide. Within that stretch it comes nearest at 4.04 eV, where ε is −3.0 + 7.7i across c and 0.78 + 7.5i along c."]}, "run_times": {"this_property": ["r²SCAN single point with independent-particle optics (5 atoms, 504 k-points, 252-point k-mesh for the optics, 67 bands, k·p interpolation between the k-points): 27 s on 4 vCPUs (AMD EPYC)."]}}